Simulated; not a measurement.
{"formula": "Ca2CoSn8", "space_group": "P4/mmm", "property": "magnetic ground state among collinear orders", "method": {"name": "r²SCAN", "program": "dft", "known_error": "On metals of V to Ni other than oxides and halides in our tests, it told rightly whether a magnet has a net moment or is an antiferromagnet in 82 of 96, made strong magnets' net moments 14% too large on average, and gave moments to 13 of 22 that have no magnetic order. Its competing phases and elements may have used any of our builds. Put on one zero, their energies agreed within 0.13 meV per atom in nine of ten, but about one magnetic run in fifty ended in another state."}, "notes": ["The moments are spins alone, and a site's is that within a sphere whose radius is about 0.4 of its atom's shortest bond.", "The values with spin–orbit coupling rest on a further run, with no atom moved and the spins started along c. All the others leave it out.", "r²SCAN puts the magnetic metals Cr, Fe and Co too low in energy beside many of their compounds, so one that has been made can seem unstable, most of all where that element is among its competing phases. r²SCAN puts grey tin, the reference for Sn, about 0.1 eV per atom too far below white tin, the metal (against the real difference in Mehl et al., arXiv:2010.07168). So a metal's formation energy can be about 0.1 eV too high for each Sn atom, as our fit to measured intermetallics also finds, with a wide scatter. That changes its energy above the hull only where elemental Sn is a competing phase.", "Plain r²SCAN's moments in the antiferromagnetic metals that we tested were about right where the measured ones are large, but 1 to 2 μB too high where those are about 2 μB or less. Plain r²SCAN also gives moments, small or large, to many metals that have no magnetic order."], "caution": "Some of these results are doubtful; see the notes after them.", "values": {"magnetic_order": "antiferromagnetic", "kind_of_order_is_decided_in_this_method": false, "net_moment_μB_per_formula_unit": 0.0, "site_moments_μB": {"Co": [0.61, -0.61]}, "with_spin_orbit": {"sizes_of_spin_moments_μB": {"Co": 0.54}}, "without_it_on_the_same_k_points": {"sizes_of_spin_moments_μB": {"Co": 0.54}}, "list_of_orders": [{"order": "spins opposed in all of the Co–Co pairs at 4.63 Å and none at 12.59 Å", "energy_meV_per_magnetic_atom": -7.3}, {"order": "the ground state's order (spins opposed in none of the Co–Co pairs at 4.63 Å and all at 12.59 Å)", "energy_meV_per_magnetic_atom": -1.6}, {"order": "spins opposed in half of the Co–Co pairs at 4.63 Å and none at 12.59 Å (0.4 μB on Co)", "energy_meV_per_magnetic_atom": -1.5}, {"order": "no moments", "energy_meV_per_magnetic_atom": 0}]}, "structure": {"cell": {"a": 4.629, "c": 12.587}, "sites": [["Ca", "2g", 0, 0, 0.3036], ["Co", "1a", 0, 0, 0], ["Sn", "2e", 0, 0.5, 0.5], ["Sn", "2h", 0.5, 0.5, 0.3066], ["Sn", "4i", 0, 0.5, 0.1166]], "relaxed_in": "r²SCAN", "starting_structure": "a calculated one from the Alexandria database"}, "ground_state": {"method": "r²SCAN", "program": "dft", "energy_above_hull_meV_per_atom": 94}, "notes_on_the_results": {"notes": ["By their coarse meshes of k-points, the list's energies can be several meV off.", "The magnetic order is undecided, since the lowest states are too close to rank with confidence. The values are for one of them. Spins are parallel out to 10.35 Å, and opposed in all of the Co–Co pairs at 12.59 Å and in none at 13.09 Å. The spins form alternating (001) layers, 12.6 Å apart. Only some starts reach its moments, and DFT often gives such a metal moments that the real one lacks, so this one's may not be real.", "This is the lowest state found from eight collinear starts. The list's distances and energies, per Co, are from rougher runs with fewer k-points, on the structure relaxed from parallel spins. With the full k-points, and relaxed only where that promised a gain, this state lies 1.8 meV per Co below the state without moments. Relaxing this order promised next to no gain, so its structure is the one to which the parallel start relaxed. The order that is lowest in the list ends 0.8 meV per Co above this one."]}}